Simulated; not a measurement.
{"formula": "Ba2NiZrS5", "space_group": "Cmc2_1", "property": "Bader charges", "method": {"name": "r²SCAN+rVV10, with Bader's analysis of the density", "program": "our DFT code", "known_error": "In our tests on over 100 crystals, our DFT code's and VASP's mean charges of an element differed by 0.01 e in the median, and by about 0.3 e at most, in perchlorates, where our DFT code's match a calculation with all the electrons."}, "notes": ["Sites are numbered by element in the order of the structure's list, and are given only where an element's atoms differ by 0.05 e or more.", "A Bader charge is not an oxidation state: in a salt it's usually smaller, and in an alloy it also counts how the atoms share the space.", "Our own script averages the atoms' charges, and gives any maximum of the density on a bond between two like atoms of a non-metal or metalloid to those atoms.", "The remaining notes are on the crystal's structure and ground state.", "r²SCAN's large moments can open a gap in a chalcogenide or pnictide of Fe, Co or Ni that is really a metal, as FeSe is, though a real gap may also be over twice as wide.", "r²SCAN+rVV10 can choose the wrong magnetic order, or give one to a crystal that really has none."], "values": {"mean_charges_e": {"Ba": 1.48, "Ni": 0.75, "Zr": 2.19, "S": -1.18}, "charges_of_unlike_sites_e": {"S1": -1.03, "S2": -1.25, "S3": -1.19, "S4": -1.26, "S5": -1.16}, "mean_basin_volumes_Å3": {"Ba": 25.4, "Ni": 12.5, "Zr": 12.9, "S": 28.7}}, "structure": {"cell": {"a": 4.028, "b": 17.356, "c": 12.574}, "sites": [["Ba", "4a", 0, 0.1223, 0], ["Ba", "4a", 0, 0.1184, 0.364], ["Ni", "4a", 0, 0.4375, 0.1098], ["Zr", "4a", 0, 0.1964, 0.6922], ["S", "4a", 0, 0.0466, 0.6879], ["S", "4a", 0, 0.3019, 0.3254], ["S", "4a", 0, 0.3101, 0.053], ["S", "4a", 0, 0.3392, 0.6825], ["S", "4a", 0, 0.4972, 0.9505]], "relaxed_in": "r²SCAN+rVV10", "starting_structure": "a calculated one from the Alexandria database"}, "ground_state": {"method": "r²SCAN+rVV10", "program": "our DFT code", "energy_above_hull_meV_per_atom": 55, "magnetic_order": "antiferromagnetic"}, "run_times": {"this_property": ["Our DFT code, r²SCAN+rVV10 single point with Bader charges (36 atoms, 48 k-points, spin-polarised): 2.1 min on 16 vCPUs (AMD EPYC)."]}}